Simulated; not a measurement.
{"formula": "TlTbMgBr6", "space_group": "P-31c", "property": "relaxed structure and formation energy", "method": {"name": "r²SCAN+rVV10", "program": "our DFT code"}, "notes": ["A learned potential took the relaxation's first steps, and DFT finished it. No distortion of lower symmetry was looked for, except any that an order of spins or orbitals brings, so the crystal may be unstable against one.", "The values with spin–orbit coupling rest on a further run, with no atom moved. All the others leave it out. In our tests on six compounds, our DFT code and VASP differed by 0.01 eV per atom on average in the coupling's effect on the formation energy.", "The hull is built from a list of measured and predicted phases of these elements, in the same method. Most of those were relaxed by a learned potential and then loosely by DFT, which in a few left the potential's cell as it was.", "Our list of phases has no other structure of this formula, so none was compared.", "Tb is calculated as trivalent, with its 4f electrons held in the core, so their moment and levels are left out. Its PAW file is pslibrary's, regenerated with an added f projector that was set by agreement with VASP.", "Holding 4f in the core leaves false steps in formation energy from one lanthanide to the next. The energy above the hull mostly cancels these steps. A frozen 4f shell overstates the lanthanides' contraction. In our r²SCAN tests against measured cells, insulators' volumes were typically 2% too large with Pr or Nd and 1 to 2% too small with Dy to Tm, against 0.5% too large with Y, La or Lu.", "The gap in r²SCAN+rVV10 is usually too narrow, but the 4f levels that are left out, above all Pr's and Tb's, can really lie inside a wide gap, and make the real one narrower still.", "With spin–orbit coupling a gap in r²SCAN+rVV10 is usually too narrow, so it needn't be nearer the real one than the gap without.", "Its values with spin–orbit coupling are our DFT code's without it, plus the changes that VASP finds in r²SCAN, since our DFT code can't add it with our PAW files that hold 4f electrons in the core."], "structure": {"cell": {"a": 7.103, "c": 13.893}, "sites": [["Tl", "2b", 0, 0, 0], ["Tb", "2c", "1/3", "2/3", 0.25], ["Mg", "2d", "2/3", "1/3", 0.25], ["Br", "12i", 0.0132, 0.3804, 0.636]], "relaxed_in": "r²SCAN+rVV10", "before_relaxation": {"source": "a calculated one from the Alexandria database", "space_group": "P-31c", "cell": {"a": 7.192, "c": 14.568}, "sites": [["Tl", "2b", 0, 0, 0], ["Tb", "2c", "1/3", "2/3", 0.25], ["Mg", "2d", "2/3", "1/3", 0.25], ["Br", "12i", 0.0121, 0.3784, 0.6411]]}}, "values": {"formation_energy_eV_per_atom": -1.712, "energy_above_hull_meV_per_atom": 31, "band_gap_eV": 3.94, "gap_is_direct": true, "least_direct_gap_eV": 3.94, "density_g_per_cm3": 4.74, "volume_Å3_per_atom": 33.72, "magnetic_order_without_4f_moments": "none", "formation_energy_with_spin_orbit_eV_per_atom": -1.691, "band_gap_with_spin_orbit_eV": 3.81, "least_direct_gap_with_spin_orbit_eV": 3.81, "dimensions_of_bonding": 3, "is_polar": false, "nearest_neighbours_Å": {"Mg–Br": 2.68, "Tb–Br": 2.8, "Tl–Br": 3.26}, "neighbours": {"Tl": "6 Br at 3.26 Å [TlBr₆ octahedron]", "Tb": "6 Br at 2.80 Å [TbBr₆ octahedron, angles 81 to 98°]", "Mg": "6 Br at 2.68 Å [MgBr₆ octahedron, angles 85 to 98°]", "Br": "1 Mg at 2.68 Å, 1 Tb at 2.80 Å and 1 Tl at 3.26 Å"}, "lowest_mixture_of_other_formulas": [{"formula": "TlMgBr3", "space_group": "Pnma", "share_of_atoms": 0.556, "formation_energy_eV_per_atom": -1.424, "structure_is_by_analogy": true}, {"formula": "TbBr3", "space_group": "Cmcm", "share_of_atoms": 0.444, "formation_energy_eV_per_atom": -2.144, "structure_is_by_analogy": true}], "energy_above_that_mixture_meV_per_atom": 31}, "notes_on_the_results": {"notes": ["Through its 6 Br, Tl shares corners with 6 Tb and 6 Mg. Through its 6 Br, Tb shares edges with 3 Mg, and corners with 6 Tl. Through its 6 Br, Mg shares edges with 3 Tb, and corners with 6 Tl.", "The formation energy is relative to hcp Tl, hcp Tb (taken without spin, though weak 5d moments would lower that metal by about 20 meV per atom in r²SCAN with 4f frozen), hcp Mg and solid Br₂.", "No moments survive from a start with parallel spins.", "The band gap is direct, at Γ.", "In VASP's r²SCAN, the gap with spin–orbit coupling is 3.88 eV, against 4.01 eV without it. Its band edges weren't searched for again with spin–orbit coupling, so its gap with that may be too wide."], "on_the_method": {"known_error": "On compounds with a large volume per atom in our tests, it missed measured formation enthalpies by 0.06 eV per atom and volumes by 1.7% on average. Its competing phases and elements may have used any of our builds. Put on one zero, their energies agreed within 0.13 meV per atom in nine of ten, but about one magnetic run in fifty ended in another state."}}, "run_times": {"relaxation_and_ground_state": ["The learned potential PET-OMat, first guess at the structure, which DFT may not use (18 atoms): 13 s on 4 vCPUs (AMD EPYC).", "Our DFT code, r²SCAN+rVV10 single point (18 atoms, 32 k-points, spin-polarised): 8 s on 16 vCPUs (AMD EPYC).", "Our DFT code, r²SCAN+rVV10 relaxation, 2 runs (18 atoms): 9 s (32 k-points, 7 steps) and 11 s (75 k-points, 2 steps) on 16 vCPUs.", "Our DFT code, r²SCAN+rVV10 single point with band energies (18 atoms, 32 k-points, bands at 28 k-points): 23 s on 16 vCPUs (Intel Xeon).", "Our DFT code, r²SCAN+rVV10 single point with band energies (18 atoms, 32 k-points, bands at 3 k-points): 20 s on 4 vCPUs (Intel Xeon)."]}}